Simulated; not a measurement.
{"formula": "Y8Pt3AsTe4", "space_group": "R-3m", "property": "relaxed structure and formation energy", "method": {"name": "r²SCAN+rVV10", "program": "dft"}, "notes": ["A learned potential took the relaxation's first steps, and DFT finished it. No distortion of lower symmetry was looked for, except any that an order of spins or orbitals brings, so the crystal may be unstable against one.", "The values with spin–orbit coupling rest on a further run, with no atom moved. All the others leave it out.", "The hull is built from a list of measured and predicted phases of these elements, in the same method. Most of those were relaxed by a learned potential and then loosely by DFT, which in a few left the potential's cell as it was.", "In our tests the cohesive energies of 22 transition metals missed by 0.4 eV per atom on average, and a compound carries its elements' errors in proportion.", "The states at the Fermi level are averaged over about 0.1 eV.", "A label such as Y1 counts that element's sites, in the structure's order.", "The formation energy is relative to hcp Y (ferromagnetic in r²SCAN+rVV10, unlike the real metal; the moments lower that metal by about 40 meV per Y atom), fcc Pt, grey As and trigonal Te.", "Our list of phases has no other structure of this formula, so none was compared."], "caution": "Some of these results are doubtful; see the notes after them.", "values": {"formation_energy_eV_per_atom": -1.478, "energy_above_hull_meV_per_atom": 78, "cohesive_energy_eV_per_atom": 5.61, "band_gap_eV": 0.0, "states_at_fermi_level_per_eV_per_atom": 0.74, "unenhanced_sommerfeld_coefficient_mJ_per_K2_per_mol_of_atoms": 1.74, "density_g_per_cm3": 7.28, "volume_Å3_per_atom": 26.84, "magnetic_order": "none", "formation_energy_with_spin_orbit_eV_per_atom": -1.472, "band_gap_with_spin_orbit_eV": 0.0, "states_at_fermi_level_with_spin_orbit_per_eV_per_atom": 0.59, "dimensions_of_bonding": 3, "is_polar": false, "nearest_neighbours_Å": {"Y–Pt": 2.83, "Y–As": 2.9, "Y–Te": 3.11}, "neighbours": {"Y1": "3 Pt at 2.83 Å and 3 Te at 3.18 Å", "Y2": "2 Pt at 2.84 Å, 1 As at 2.90 Å and 3 Te (1 at 3.11 and 2 at 3.16 Å)", "Pt": "6 Y (2 at 2.83 and 4 at 2.84 Å) [octahedron, angles 86 to 94°]", "As": "6 Y at 2.90 Å [AsY₆ octahedron, angles 86 to 94°]", "Te1": "6 Y at 3.11 Å [TeY₆ octahedron, angles 82 to 98°]", "Te2": "6 Y (4 at 3.16 and 2 at 3.18 Å) [TeY₆ octahedron, angles 82 to 98°]"}, "shortest_distances_of_other_pairs_Å": {"Y–Y": 3.87}, "lowest_mixture_of_other_formulas": [{"formula": "Y6PtTe5", "space_group": "C2/m", "share_of_atoms": 0.45, "formation_energy_eV_per_atom": -1.583, "structure_is_from": "Alexandria"}, {"formula": "YPt", "space_group": "Pnma", "share_of_atoms": 0.3, "formation_energy_eV_per_atom": -1.322, "structure_is_from": "the Materials Project"}, {"formula": "Y2AsTe", "space_group": "P6_3/mmc", "share_of_atoms": 0.25, "formation_energy_eV_per_atom": -1.787, "structure_is_by_analogy": true}], "energy_above_that_mixture_meV_per_atom": 78}, "structure": {"cell": {"a": 8.308, "c": 21.547}, "sites": [["Y", "6c", 0, 0, 0.2368], ["Y", "18h", 0.1636, 0.8364, 0.0945], ["Pt", "9d", 0.5, 0, 0.5], ["As", "3b", 0, 0, 0.5], ["Te", "3a", 0, 0, 0], ["Te", "9e", 0.5, 0, 0]], "relaxed_in": "r²SCAN+rVV10", "before_relaxation": {"source": "a calculated one from the Alexandria database", "space_group": "R-3m", "cell": {"a": 8.371, "c": 21.689}, "sites": [["Y", "6c", 0, 0, 0.2369], ["Y", "18h", 0.1642, 0.8358, 0.0943], ["Pt", "9d", 0.5, 0, 0.5], ["As", "3b", 0, 0, 0.5], ["Te", "3a", 0, 0, 0], ["Te", "9e", 0.5, 0, 0]]}}, "notes_on_the_results": {"notes": ["Through its 3 Te, Y1 shares edges with 3 Y, and corners with 9 Y (Y–Te–Y 82 to 180°). Through its 1 As and 3 Te, Y2 shares edges with 5 Y, and corners with 10 Y (Y–As/Te–Y 82 to 180°). That count leaves out Pt.", "No lower state came from starting with parallel or opposed spins. The first, coarse run had moments, which died in the relaxation.", "Spin–orbit coupling's change in the states at the Fermi level is so large that it may come from a sharp peak in the density of states, and is then unreliable."], "on_the_method": {"known_error": "On compounds with a large volume per atom in our tests, it missed measured formation enthalpies by 0.06 eV per atom and volumes by 1.7% on average. Its competing phases and elements may have used any of our builds. Put on one zero, their energies agreed within 0.13 meV per atom in nine of ten, but about one magnetic run in fifty ended in another state."}}, "run_times": {"relaxation_and_ground_state": ["The learned potential PET-MAD, first guess at the structure, which DFT may not use (16 atoms): 20 s on 4 vCPUs (AMD EPYC).", "r²SCAN+rVV10 single point, 3 runs (16 atoms): from 20 s (108 k-points, light settings) to 43 s (3×3×3 k-mesh, spin-polarised) on 4 vCPUs (Intel Xeon), summing to 84 s.", "r²SCAN+rVV10 single point, 9 runs: from 13 s (16 atoms, 108 k-points, spin-polarised, light settings) to 64 s (16 atoms, 8×8×8 k-mesh) on 16 vCPUs (Intel Xeon), summing to 3.7 min.", "r²SCAN+rVV10 relaxation (16 atoms, 108 k-points, spin-polarised, 5 steps): 32 s on 16 vCPUs (Intel Xeon).", "r²SCAN+rVV10 single point with band energies (16 atoms, 5×5×5 k-mesh, bands at 65 k-points): 20 s on 16 vCPUs (Intel Xeon).", "r²SCAN+rVV10 single point with density of states (16 atoms, 4×4×4 k-mesh, 8×8×8 k-mesh for the density of states): 19 s on 16 vCPUs (Intel Xeon).", "r²SCAN+rVV10+SOC single point with density of states (16 atoms, 4×4×4 k-mesh, 8×8×8 k-mesh for the density of states): 91 s on 16 vCPUs (Intel Xeon).", "Together these used 1.8 vCPU-hours."]}}